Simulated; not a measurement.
{"formula": "Cu2InAlTe4", "space_group": "I-4", "property": "point defect", "of": {"defect": "Cu on In's site"}, "method": {"name": "HSE06 supercell at one k-point, with the atoms held where r²SCAN+rVV10 left them after a search in PBEsol, and corrected for its size", "program": "VASP 6.6.1, with our DFT code for the band gap and the permittivities, and pydefect 0.10.1 for the correction", "known_error": "This sort of defect wasn't checked systematically, but donors' levels deeper than 0.1 eV were 0.3 eV from measured ones on average, and anion vacancies' 0.5 eV."}, "notes": ["Charges from +2 to −4 were calculated, in a supercell of 48 atoms whose images lie 11.4 Å apart. There, at one mean-value k-point, away from Γ, VASP relaxed 22 defect structures with PBEsol, and then, with r²SCAN+rVV10, the best at each charge that the defect held. A relaxation stops, often at its first step in the second functional, once it is predicted to gain under 4 meV more in the first or 8 meV in the second, and that gain is counted. One that runs out of steps may have up to 50 meV left. The size correction (after Kumagai and Oba) uses a static permittivity of 11.6 to 11.9 by axis.", "Where Cu has a partly filled d or f shell, its levels are less sure, since its structures and spins are r²SCAN's, and a hybrid too can misplace such a shell.", "Only the nearest neighbours are listed, so longer bonds may be left out.", "The remaining notes are on the crystal's structure and ground state.", "r²SCAN+rVV10 puts Cu's and Ag's filled d levels too high, so such a compound's gap is typically 0.6 to 1.1 eV too narrow, and can close.", "With spin–orbit coupling a gap in r²SCAN+rVV10 is usually too narrow, so it needn't be nearer the real one than the gap without."], "caution": "Some of these results are doubtful; see the notes after them.", "structure": {"cell": {"a": 6.106, "c": 12.182}, "sites": [["Cu", "2a", 0, 0, 0], ["Cu", "2c", 0, 0.5, 0.25], ["In", "2b", 0, 0, 0.5], ["Al", "2d", 0, 0.5, 0.75], ["Te", "8g", 0.2286, 0.2372, 0.1303]], "relaxed_in": "r²SCAN+rVV10", "starting_structure": "a calculated one, made by putting other elements into a structure from the Materials Project or the Crystallography Open Database and relaxing it with the learned potential PET-OMat"}, "values": {"host_band_gap_eV": 1.55, "stable_charges": [0, -1, -2], "transition_levels": [{"charges": "0/-1", "above_valence_band_eV": null, "below_conduction_band_eV": null}, {"charges": "-1/-2", "above_valence_band_eV": null, "below_conduction_band_eV": null}]}, "ground_state": {"method": "r²SCAN+rVV10", "program": "our DFT code", "energy_above_hull_meV_per_atom": 2, "magnetic_order": "none"}, "notes_on_the_results": {"notes": ["VASP then ran HSE06 on four of the defect's structures and on the perfect cell, with the atoms held. Those are the states that were stable in r²SCAN or might become so, and the hybrid hasn't tested any other charge. The valence-band top is the perfect cell's highest level, moved by r²SCAN's step from its k-point to the true top, and the gap of 1.5 eV is HSE06's by our DFT code. These values leave out spin–orbit coupling, which narrows the ground state's gap by 0.18 eV.", "A carrier is widely spread in the hybrid. In so small a cell its exchange with itself and the size correction then make its level too deep, so that isn't settled. In our tests such acceptors came out 0.15 to 0.35 eV deeper than measured.", "As the Fermi level rises through the gap, the defect's charge goes from 0 to −1, then −2. (0/−1) isn't settled, and came out 0.23 eV above the valence-band top and 1.32 eV below the conduction-band bottom. (−1/−2) isn't settled, and came out 0.63 eV above the valence-band top and 0.92 eV below the conduction-band bottom. No positive state was found to be stable in the gap (though the crossing (+1/0) lies only 0.08 eV inside the valence band).", "Counting from the valence-band top, the study from r²SCAN+rVV10's energies, in the same gap, has (0/−1) at 0.15 eV; (−1/−2) at 0.50 eV.", "At a charge of −2, it has 4 Te at 2.58 Å, where In had 4 Te at 2.80 Å. At a charge of −1, with one unpaired electron and 40% of the atoms' spin on two Cu and two Te, it has 4 Te at 2.59 Å, where In had 4 Te at 2.80 Å. At a charge of 0, it has 4 Te at 2.57 to 2.59 Å, where In had 4 Te at 2.80 Å.", "At a charge of 0 and −1 a carrier has a wide orbital, which in so small a cell gains up to 0.10 eV too much by exchange with itself, so it may be bound that much less."]}, "run_times": {"this_property": ["Our DFT code, r²SCAN single point, 2 runs (8 atoms): 8 s (4×4×4 k-mesh) and 15 s (200 k-points) on 4 vCPUs (AMD EPYC).", "Our DFT code, r²SCAN single point with band energies, 3 runs (8 atoms): from 12 s (4×4×4 k-mesh, bands at 23 k-points) to 22 s (4×4×4 k-mesh, bands at 62 k-points) on 4 vCPUs (AMD EPYC), summing to 46 s.", "Our DFT code, HSE06 single point with band energies (8 atoms, 75 k-points, bands at 2 k-points): 67 s on 16 vCPUs (AMD EPYC).", "Our DFT code, r²SCAN DFPT Γ-point phonons, permittivity and Born charges with their ground state (8 atoms, 5×5×5 k-mesh, 7×7×7 k-mesh for the density and further k-points of its own for the field's response): 89 s on 16 vCPUs (AMD EPYC).", "pydefect, finite-size charge corrections, 26 runs: 2 to 3 s each on 4 vCPUs, summing to 62 s.", "Its runs, timed or not, include those on the perfect crystal, and the semilocal search for the defect's structures."]}}